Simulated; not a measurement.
{"series": "A metal's adatom takes a ligand from the terrace and desorbs (the metal and its face: Ru on Ru(10-10); the element that it takes: Cl; the atoms of that element that it already has: 0; its other ligands, which are O atoms: 3)", "what_changes": "the atoms of that element on the cell's terrace", "about": "These values are gathered from the members' own records, and the series may have further members that aren't given here. A pair of members is compared in the methods that have both. The methods disagree on it if two put it in opposite orders, each by more than any stated margin, and it's otherwise too close to tell if one is within that margin. Signs are counted likewise. A percentage is null where the mean size is within the margin. Agreement between methods doesn't show that they're right.", "quantities": [{"quantity": "the barrier to the ligand's uptake, from the lowest earlier minimum, in eV", "methods_and_checks": [{"for": ["1"], "about": "Plane-wave PAW DFT on slabs in the DFT code, with no zero-point terms. A learned potential proposed the structures, r²SCAN+rVV10 converged them, and any other method is a single point on those. This sort of step hasn't been checked against measurements. In a related check of 14 measured bonds of H, O, Cl and I atoms to metals, r²SCAN+rVV10 overbound by a mean 12% (28% in the four with a halogen), where RPBE erred by 5%. The methods' agreement is therefore also counted without them. Each member's path starts from just one arrangement. So a difference of several tenths of an eV, or as much as a barrier itself, may only reflect the side from which the ligand comes, or a missed path."}, {"for": ["4", "6"], "about": "Plane-wave PAW DFT on slabs in the DFT code, with no zero-point terms. A learned potential proposed the structures, r²SCAN+rVV10 converged them, and any other method is a single point on those. This sort of step hasn't been checked against measurements. In a related check of 14 measured bonds of H, O, Cl and I atoms to metals, r²SCAN+rVV10 overbound by a mean 12% (28% in the four with a halogen), where RPBE erred by 5%. RPBE has no dispersion term, so can put a state that dispersion binds, as it does a large adsorbed molecule, far too high. The methods' agreement is therefore also counted without it. Each member's path starts from just one arrangement. So a difference of several tenths of an eV, or as much as a barrier itself, may only reflect the side from which the ligand comes, or a missed path."}], "members": [{"member": "1", "note": "Its own record lists a doubt. The barrier's saddle is that of the approach across the terrace, with the new bond's atoms still 3.4 Å apart.", "r²SCAN+rVV10": 0.53, "rev-vdW-DF2": 0.52, "RPBE": 0.49}, {"member": "4", "note": "Its own record lists a doubt.", "r²SCAN+rVV10": 0.18, "rev-vdW-DF2": 0.18, "RPBE": 0.11}, {"member": "6", "note": "Its own record lists a doubt. Its saddle is very loose, or another motion's. The barrier's saddle is that of a move before the uptake, with the new bond's atoms still 3.7 Å apart. Its path ends 0.27 eV above the lowest adsorbed product found. The new bond forms over another saddle than the barrier's, which r²SCAN+rVV10 puts at +0.37 eV from the surface before the step.", "r²SCAN+rVV10": 0.55, "rev-vdW-DF2": 0.54, "RPBE": 0.79}], "agreement": {"margin": 0.03, "rev-vdW-DF2 against r²SCAN+rVV10": {"on_each_member's_sign": {"agree": 3, "disagree": 0}, "on_each_pair's_order": {"agree": 2, "disagree": 0, "too_close_to_tell": 1}, "mean_difference": -0.00667, "mean_absolute_difference_as_percent_of_the_mean_size": 1.6, "mean_absolute_difference_in_changes_between_members_as_percent_of_their_mean_size": 2.7}, "RPBE against r²SCAN+rVV10": {"on_each_member's_sign": {"agree": 3, "disagree": 0}, "on_each_pair's_order": {"agree": 2, "disagree": 0, "too_close_to_tell": 1}, "mean_difference": 0.0433, "mean_absolute_difference_as_percent_of_the_mean_size": 27.8, "mean_absolute_difference_in_changes_between_members_as_percent_of_their_mean_size": 83.8}}}, {"quantity": "the reaction energy of the ligand's uptake, to the lowest adsorbed product found, in eV", "methods_and_checks": [{"for": ["1"], "about": "Plane-wave PAW DFT on slabs in the DFT code, with no zero-point terms. A learned potential proposed the structures, r²SCAN+rVV10 converged them, and any other method is a single point on those. This sort of step hasn't been checked against measurements. In a related check of 14 measured bonds of H, O, Cl and I atoms to metals, r²SCAN+rVV10 overbound by a mean 12% (28% in the four with a halogen), where RPBE erred by 5%. The methods' agreement is therefore also counted without them."}, {"for": ["4", "6"], "about": "Plane-wave PAW DFT on slabs in the DFT code, with no zero-point terms. A learned potential proposed the structures, r²SCAN+rVV10 converged them, and any other method is a single point on those. This sort of step hasn't been checked against measurements. In a related check of 14 measured bonds of H, O, Cl and I atoms to metals, r²SCAN+rVV10 overbound by a mean 12% (28% in the four with a halogen), where RPBE erred by 5%. RPBE has no dispersion term, so can put a state that dispersion binds, as it does a large adsorbed molecule, far too high. The methods' agreement is therefore also counted without it."}], "members": [{"member": "1", "note": "Its own record lists a doubt.", "r²SCAN+rVV10": 0.08, "rev-vdW-DF2": 0.15, "RPBE": 0.26}, {"member": "4", "note": "Its own record lists a doubt.", "r²SCAN+rVV10": -0.17, "rev-vdW-DF2": -0.14, "RPBE": -0.15}, {"member": "6", "note": "Its own record lists a doubt.", "r²SCAN+rVV10": -0.89, "rev-vdW-DF2": -0.77, "RPBE": -0.52}], "agreement": {"margin": 0.03, "rev-vdW-DF2 against r²SCAN+rVV10": {"on_each_member's_sign": {"agree": 3, "disagree": 0}, "on_each_pair's_order": {"agree": 3, "disagree": 0}, "mean_difference": 0.0733, "mean_absolute_difference_as_percent_of_the_mean_size": 19.3, "mean_absolute_difference_in_changes_between_members_as_percent_of_their_mean_size": 9.3}, "RPBE against r²SCAN+rVV10": {"on_each_member's_sign": {"agree": 3, "disagree": 0}, "on_each_pair's_order": {"agree": 3, "disagree": 0}, "mean_difference": 0.19, "mean_absolute_difference_as_percent_of_the_mean_size": 50.0, "mean_absolute_difference_in_changes_between_members_as_percent_of_their_mean_size": 36.1}}}, {"quantity": "the desorption energy of the lowest adsorbed product found, in eV", "methods_and_checks": [{"for": ["1"], "about": "Plane-wave PAW DFT on slabs in the DFT code, with no zero-point terms. A learned potential proposed the structures, r²SCAN+rVV10 converged them, and any other method is a single point on those. This sort of step hasn't been checked against measurements. In a related check of 14 measured bonds of H, O, Cl and I atoms to metals, r²SCAN+rVV10 overbound by a mean 12% (28% in the four with a halogen), where RPBE erred by 5%. The methods' agreement is therefore also counted without them."}, {"for": ["4", "6"], "about": "Plane-wave PAW DFT on slabs in the DFT code, with no zero-point terms. A learned potential proposed the structures, r²SCAN+rVV10 converged them, and any other method is a single point on those. This sort of step hasn't been checked against measurements. In a related check of 14 measured bonds of H, O, Cl and I atoms to metals, r²SCAN+rVV10 overbound by a mean 12% (28% in the four with a halogen), where RPBE erred by 5%. RPBE has no dispersion term, so can put a state that dispersion binds, as it does a large adsorbed molecule, far too high. The methods' agreement is therefore also counted without it."}], "members": [{"member": "1", "note": "Its own record lists a doubt.", "r²SCAN+rVV10": 8.21, "rev-vdW-DF2": 7.67, "RPBE": 5.61}, {"member": "4", "note": "Its own record lists a doubt.", "r²SCAN+rVV10": 7.41, "rev-vdW-DF2": 6.71, "RPBE": 4.11}, {"member": "6", "note": "Its own record lists a doubt.", "r²SCAN+rVV10": 6.58, "rev-vdW-DF2": 5.89, "RPBE": 3.16}], "agreement": {"margin": 0.03, "all methods but RPBE": {"on_each_member's_sign": {"agree": 3, "disagree": 0}, "on_each_pair's_order": {"agree": 3, "disagree": 0}}, "all methods": {"on_each_member's_sign": {"agree": 3, "disagree": 0}, "on_each_pair's_order": {"agree": 3, "disagree": 0}}, "rev-vdW-DF2 against r²SCAN+rVV10": {"on_each_member's_sign": {"agree": 3, "disagree": 0}, "on_each_pair's_order": {"agree": 3, "disagree": 0}, "mean_difference": -0.643, "mean_absolute_difference_as_percent_of_the_mean_size": 8.7, "mean_absolute_difference_in_changes_between_members_as_percent_of_their_mean_size": 9.8}, "RPBE against r²SCAN+rVV10": {"on_each_member's_sign": {"agree": 3, "disagree": 0}, "on_each_pair's_order": {"agree": 3, "disagree": 0}, "mean_difference": -3.11, "mean_absolute_difference_as_percent_of_the_mean_size": 42.0, "mean_absolute_difference_in_changes_between_members_as_percent_of_their_mean_size": 50.3}}}, {"quantity": "the reaction energy, to the product in the gas, in eV", "methods_and_checks": [{"for": ["1"], "about": "Plane-wave PAW DFT on slabs in the DFT code, with no zero-point terms. A learned potential proposed the structures, r²SCAN+rVV10 converged them, and any other method is a single point on those. This sort of step hasn't been checked against measurements. In a related check of 14 measured bonds of H, O, Cl and I atoms to metals, r²SCAN+rVV10 overbound by a mean 12% (28% in the four with a halogen), where RPBE erred by 5%. The methods' agreement is therefore also counted without them."}, {"for": ["4", "6"], "about": "Plane-wave PAW DFT on slabs in the DFT code, with no zero-point terms. A learned potential proposed the structures, r²SCAN+rVV10 converged them, and any other method is a single point on those. This sort of step hasn't been checked against measurements. In a related check of 14 measured bonds of H, O, Cl and I atoms to metals, r²SCAN+rVV10 overbound by a mean 12% (28% in the four with a halogen), where RPBE erred by 5%. RPBE has no dispersion term, so can put a state that dispersion binds, as it does a large adsorbed molecule, far too high. The methods' agreement is therefore also counted without it."}], "members": [{"member": "1", "note": "Its own record lists a doubt.", "r²SCAN+rVV10": 8.29, "rev-vdW-DF2": 7.82, "RPBE": 5.87}, {"member": "4", "note": "Its own record lists a doubt.", "r²SCAN+rVV10": 7.25, "rev-vdW-DF2": 6.57, "RPBE": 3.96}, {"member": "6", "note": "Its own record lists a doubt.", "r²SCAN+rVV10": 5.7, "rev-vdW-DF2": 5.13, "RPBE": 2.64}], "agreement": {"margin": 0.03, "all methods but RPBE": {"on_each_member's_sign": {"agree": 3, "disagree": 0}, "on_each_pair's_order": {"agree": 3, "disagree": 0}}, "all methods": {"on_each_member's_sign": {"agree": 3, "disagree": 0}, "on_each_pair's_order": {"agree": 3, "disagree": 0}}, "rev-vdW-DF2 against r²SCAN+rVV10": {"on_each_member's_sign": {"agree": 3, "disagree": 0}, "on_each_pair's_order": {"agree": 3, "disagree": 0}, "mean_difference": -0.573, "mean_absolute_difference_as_percent_of_the_mean_size": 8.1, "mean_absolute_difference_in_changes_between_members_as_percent_of_their_mean_size": 8.1}, "RPBE against r²SCAN+rVV10": {"on_each_member's_sign": {"agree": 3, "disagree": 0}, "on_each_pair's_order": {"agree": 3, "disagree": 0}, "mean_difference": -2.92, "mean_absolute_difference_as_percent_of_the_mean_size": 41.3, "mean_absolute_difference_in_changes_between_members_as_percent_of_their_mean_size": 33.6}}}]}